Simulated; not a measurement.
{"formula": "Mg2TaVO6", "space_group": "P2_1/m", "property": "electric field gradients and quadrupole couplings", "method": {"name": "r²SCAN+U (U = 1 eV on V)", "program": "dft", "known_error": "In our tests on 74 crystals, none a known magnet or with a U, 83 quadrupole couplings lay typically 10% from the measured ones, but small ones can be far off, and in four salts with nearly degenerate d orbitals Fe's Mössbauer splittings were mostly 1.6 to 3 times too large."}, "notes": ["The gradients are for atoms at rest. Vzz is the tensor's principal value of largest size. A coupling is the size of eQVzz/h, for the isotope's tabulated quadrupole moment Q (Stone, IAEA, INDC(NDS)-0833, 2021). A site's number counts its element's sites in the structure's order.", "Spin–orbit coupling is left out, which can move the gradients at and beside Ta. In our tests it moved some heavy elements' by next to nothing, and Bi's in Bi₂Se₃ by over half.", "The gradients are those of the magnetic state, whose order, uneven filling of the orbitals or slight distortion can give a site a gradient or an asymmetry that the structure's symmetry forbids. Where it makes a site's atoms differ, the largest is given. An NQR line leaves out the hyperfine field of that order, which would split it.", "The remaining notes are on the crystal's structure and ground state.", "In our tests on oxides, the gap in r²SCAN with a U missed measured ones by 0.5 eV on average, and was about as often too wide as too narrow.", "r²SCAN+U can choose the wrong magnetic order, or give one to a crystal that really has none."], "caution": "Some of these results are doubtful; see the notes after them.", "values": {"sites": {"Mg1": {"Vzz_1e21_V_per_m2": -1.51, "asymmetry": 0.0, "isotope": "25Mg", "quadrupole_coupling_size_MHz": 7.26, "highest_NQR_line_MHz": 2.18}, "Mg2": {"Vzz_1e21_V_per_m2": -2.12, "asymmetry": 0.2, "isotope": "25Mg", "quadrupole_coupling_size_MHz": 10.2, "highest_NQR_line_MHz": 3.03}, "Ta": {"Vzz_1e21_V_per_m2": 30.1, "asymmetry": 0.28, "isotope": "181Ta", "quadrupole_coupling_size_MHz": 2308, "highest_NQR_line_MHz": 491}, "V": {"Vzz_1e21_V_per_m2": -8.31, "asymmetry": 0.17, "Vzz_axis": "towards a neighbouring O", "isotope": "51V", "quadrupole_coupling_size_MHz": 10.4, "highest_NQR_line_MHz": 2.23}, "O1": {"Vzz_1e21_V_per_m2": 2.14, "asymmetry": 0.99, "isotope": "17O", "quadrupole_coupling_size_MHz": 1.32, "highest_NQR_line_MHz": 0.35}, "O2": {"Vzz_1e21_V_per_m2": 3.1, "asymmetry": 0.43, "isotope": "17O", "quadrupole_coupling_size_MHz": 1.92, "highest_NQR_line_MHz": 0.557}, "O3": {"Vzz_1e21_V_per_m2": 1.76, "asymmetry": 0.58, "isotope": "17O", "quadrupole_coupling_size_MHz": 1.09, "highest_NQR_line_MHz": 0.309}, "O4": {"Vzz_1e21_V_per_m2": 1.73, "asymmetry": 0.82, "isotope": "17O", "quadrupole_coupling_size_MHz": 1.07, "highest_NQR_line_MHz": 0.292}}}, "structure": {"cell": {"a": 5.15, "b": 7.513, "c": 5.347, "beta": 90.84}, "sites": [["Mg", "2e", 0.005, 0.25, 0.5387], ["Mg", "2e", 0.5188, 0.25, 0.0694], ["Ta", "2a", 0, 0, 0], ["V", "2d", 0.5, 0, 0.5], ["O", "2e", 0.1345, 0.25, 0.9386], ["O", "2e", 0.3779, 0.25, 0.4333], ["O", "4f", 0.1696, 0.5688, 0.6908], ["O", "4f", 0.319, 0.5683, 0.1813]], "relaxed_in": "r²SCAN+U (U = 1 eV on V)", "starting_structure": "a calculated one from the Alexandria database"}, "ground_state": {"method": "r²SCAN+U", "program": "dft", "energy_above_hull_meV_per_atom": 91, "magnetic_order": "antiferromagnetic"}, "notes_on_the_results": {"notes": ["By Löwdin's projections, V's d orbitals hold 3.27 electrons, and dxy + dx²−y² − (dxz + dyz)/2 − dz² is −0.69, with z along the axis of Vzz. These counts move charge from anions to cations, so they compare only between sites with like neighbours, and to about 0.03 electron. A positive imbalance makes Vzz more positive, but uneven p orbitals, which aren't counted, often outweigh it.", "Where the asymmetry is near 1, Vzz's sign and axis say little.", "The remaining notes are on the crystal's structure and ground state.", "The electrons with a U may settle in several states, and this is the lowest that a search found in this cell."]}, "run_times": {"this_property": ["r²SCAN+U single point with electric field gradients (40 atoms, 96 k-points, spin-polarised): 34 s on 16 vCPUs (AMD EPYC).", "r²SCAN+U single point (40 atoms, 96 k-points, spin-polarised): 58 s on 16 vCPUs (AMD EPYC).", "Together these used 25 vCPU-minutes."]}}